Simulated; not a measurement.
{"material": "amorphous SiO₂/largely crystalline HfO₂ with an oxide layer of 75% Rb and 25% Ga", "family": "dipole layers between amorphous silica and largely crystalline hafnia", "design": {"dopant": "Ga", "codopant": "Rb", "share": 75}, "added_cations_1e14_per_cm2": {"Ga": 1.81, "Rb": 5.44}, "method": "Learned potentials made this structure. NEP89 quenched the two films, and PET-MAD relaxed them, and then, with every mass set to 25 u, melted the middle of the stack at 5000 K, held it at 3200 K for 4.5 ps, cooled it to 1400 K in 9 ps and then to 100 K, and relaxed it. r²SCAN at 500 eV (PAW, Γ point, dipole correction) then relaxed it for up to 12 steps, towards 0.12 eV/Å. Atoms tagged 0 stayed where the potentials put them, and those tagged 2 moved as one body. The undoped stacks' and crystalline oxides' values were calculated beforehand in the DFT code, with the same PAW files. A threshold shift is the vacuum step of a blank, which is the same stack with a layer of HfO₂, less this stack's.", "check_against_measurements": "This method missed its check: for six elements, differences between mean shifts were 0.32 V off, where 0.25 was allowed and predicting no change gives 0.44. That supports a large change's direction, and not its size. The other quantities are unchecked. No measured shift was compared for Ga. No measured shift was compared for Rb.", "limits": "There is no silicon channel, gate metal or fixed charge, and the layer was put at the interface by hand. The potentials have no explicit long-range electrostatics. PET-MAD's energies favour large dipoles more than r²SCAN's do, so it probably exaggerates differences between layers. The slab's free faces can set its gap. The melt's height is fixed by an assumed volume for each oxide, which the added thickness mostly repeats.", "note": "This is one small glass. Its step scatters from glass to glass by 0.6 to 1.2 V, depending on the layer, so only the mean of many is a prediction. A state's shares are as the DFT code divides it among the atoms, and another division would give other shares.", "zero_of_the_shifts": "The blank only adds HfO₂ to HfO₂, which should shift nothing, yet its vacuum step lies 0.26 ± 0.05 V from that of the stack with no layer, for an unknown cause. So the zero of these shifts is unsure by about that much, and those from the blank were mostly more negative than the measured ones.", "threshold_shift_of_all_cells_V": {"mean": -1.394, "standard_error": 0.114, "cells": 125, "mean_from_the_stack_with_no_layer": -1.127}, "r2SCAN": {"vacuum_step_hafnia_less_silica_eV": 0.807, "slab_gap_eV": 3.054, "highest_filled_state_shares": {"O": 0.94, "Si": 0.0, "Hf": 0.04, "Ga": 0.01, "Rb": 0.02}, "lowest_empty_state_shares": {"O": 0.68, "Si": 0.24, "Hf": 0.01, "Ga": 0.01, "Rb": 0.07}, "threshold_shift_V": -2.509, "largest_force_left_eV_per_angstrom": 0.507, "dopants": {"Ga": {"effective_coordination_number": 4.72, "oxygen_bond_angstrom": 1.929, "share_of_its_oxygens_on_Si": 0.1, "share_of_its_oxygens_on_Hf": 0.9}, "Rb": {"effective_coordination_number": 4.93, "oxygen_bond_angstrom": 2.895, "share_of_its_oxygens_on_Si": 0.38, "share_of_its_oxygens_on_Hf": 0.62}}, "Si_O_Si_bridges": 47, "oxygens_on_one_Si": 2, "O_O_bonds": 0}, "structure_from_the_learned_potentials": {"cell_angstrom": [10.5, 10.5, 29.0], "elements": "O O O O O Si Si Si Si O Si Si O O O O O O O O Si Si O O Si Si O O O O Si O O Si Si O O Si O O Si Si Si Si O Si O O O O O O Si Si O O O Si O O O O O Si O O O O O Si O O Hf O Hf Hf Hf Hf O O O O O O O O O O O Hf O O O O O O O O O O O O O O Hf Hf Hf O O O O O Hf Hf Hf O O O O O Hf Hf Hf Hf Hf Hf O Hf O Hf Hf O O O O O Hf Hf O O Hf O O O Ga Rb O Rb Rb O Rb O Ga O O Rb Rb O", "tags": "01101001111001001110010101100011110000111111101110000111000000000011100122111121112121122122212112121221121221212121121212212222112211112122211211111111111111", "positions_angstrom": [[1.5, 6.109, 8.525], [5.107, 6.711, 16.356], [0.087, 10.036, 11.784], [9.453, 1.032, 5.198], [10.137, 7.517, 12.063], [4.208, 8.184, 6.204], [9.647, 2.476, 5.993], [9.155, 6.371, 11.41], [0.671, 8.557, 11.338], [3.656, 9.43, 10.324], [7.69, 3.747, 9.362], [3.072, 6.487, 8.392], [7.533, 4.379, 7.895], [9.648, 4.918, 12.0], [8.498, 3.562, 5.58], [2.8, 2.696, 7.518], [2.455, 1.725, 9.887], [1.369, 3.867, 10.894], [4.935, 7.735, 11.823], [9.347, 2.106, 7.556], [7.524, 4.675, 6.308], [10.275, 3.689, 11.086], [7.769, 8.031, 7.637], [4.076, 3.743, 10.882], [6.704, 9.218, 7.667], [0.195, 7.012, 8.866], [7.625, 6.782, 11.748], [3.265, 4.152, 5.433], [8.193, 6.123, 5.924], [9.105, 8.671, 5.397], [2.677, 2.817, 11.141], [6.248, 2.745, 12.083], [9.433, 0.522, 9.661], [6.824, 1.547, 11.133], [9.963, 10.041, 5.71], [0.976, 9.902, 5.19], [5.645, 8.907, 6.482], [2.952, 1.328, 8.382], [5.649, 0.457, 10.986], [2.755, 2.169, 12.571], [6.165, 6.89, 12.541], [3.574, 7.961, 10.991], [9.603, 0.734, 11.239], [5.555, 4.119, 11.433], [9.522, 6.378, 9.815], [2.338, 2.895, 5.961], [8.065, 0.734, 11.839], [3.516, 6.754, 9.933], [6.627, 4.583, 10.284], [3.351, 7.867, 7.557], [0.69, 3.065, 5.829], [9.98, 10.101, 7.332], [4.397, 5.188, 6.072], [4.934, 10.204, 9.737], [5.947, 9.133, 9.099], [5.585, 5.321, 12.553], [5.934, 4.643, 5.868], [2.359, 10.478, 5.806], [3.961, 5.355, 7.64], [3.424, 9.337, 5.384], [2.252, 0.192, 7.438], [2.692, 1.472, 5.211], [4.458, 0.77, 8.646], [8.807, 7.499, 6.53], [10.143, 7.243, 7.394], [4.354, 6.725, 5.457], [0.659, 8.335, 9.73], [9.256, 3.725, 9.812], [7.214, 2.19, 9.682], [9.003, 0.622, 8.114], [7.481, 0.161, 7.684], [2.178, 8.166, 11.881], [3.914, 4.955, 23.381], [5.064, 3.204, 23.806], [7.97, 8.459, 19.739], [5.623, 3.118, 18.34], [8.156, 4.804, 16.582], [0.373, 10.404, 18.13], [10.314, 3.214, 23.81], [1.518, 10.255, 20.033], [1.532, 6.64, 20.233], [4.393, 4.803, 18.103], [2.622, 3.212, 23.756], [9.316, 6.942, 19.79], [5.384, 4.956, 21.992], [4.4, 1.466, 17.901], [6.628, 3.492, 16.426], [5.383, 8.457, 21.989], [10.31, 10.213, 23.804], [5.487, 10.158, 18.228], [7.868, 10.211, 23.755], [7.91, 8.461, 21.798], [5.385, 1.459, 21.987], [1.197, 8.261, 18.244], [2.619, 10.209, 23.752], [6.745, 10.183, 20.123], [3.95, 6.678, 19.83], [2.663, 1.464, 21.797], [10.136, 2.184, 11.741], [2.661, 8.463, 21.792], [0.27, 10.088, 16.238], [5.061, 10.208, 23.802], [5.059, 6.706, 23.804], [1.538, 5.036, 18.143], [5.35, 6.676, 18.364], [1.249, 10.214, 22.279], [2.935, 1.474, 19.577], [7.912, 4.96, 21.8], [10.31, 6.71, 23.806], [5.929, 9.646, 16.119], [7.867, 6.714, 23.755], [6.73, 6.69, 20.204], [6.503, 3.208, 22.28], [8.205, 1.421, 19.626], [1.252, 3.214, 22.281], [4.158, 8.485, 18.106], [9.233, 9.958, 19.348], [7.914, 1.463, 21.799], [6.781, 3.179, 20.062], [7.871, 3.211, 23.756], [2.925, 4.86, 19.645], [3.912, 8.457, 23.378], [9.162, 8.46, 23.383], [8.23, 5.123, 19.774], [6.498, 6.707, 22.28], [9.165, 4.96, 23.384], [2.618, 6.712, 23.748], [3.917, 1.457, 23.38], [1.496, 3.224, 20.094], [0.167, 3.328, 18.264], [6.5, 10.209, 22.28], [0.133, 8.463, 21.993], [4.074, 3.121, 19.867], [6.962, 5.156, 18.239], [9.549, 5.244, 18.125], [9.751, 3.551, 16.325], [9.166, 1.463, 23.384], [2.798, 8.475, 19.652], [0.135, 1.466, 21.993], [2.663, 4.958, 21.795], [1.248, 6.712, 22.276], [9.596, 1.529, 18.128], [1.603, 1.629, 18.002], [0.133, 4.962, 21.991], [0.403, 6.581, 18.755], [4.719, 0.118, 13.653], [4.026, 10.243, 19.774], [4.353, 4.434, 15.204], [8.089, 1.192, 15.795], [6.877, 1.32, 18.175], [2.68, 8.212, 15.917], [7.915, 6.616, 15.832], [6.401, 7.844, 15.78], [9.268, 3.318, 19.77], [6.782, 8.309, 18.151], [9.407, 8.465, 14.616], [1.074, 1.918, 14.817], [6.369, 7.719, 13.869]]}, "structure_after_r2SCAN": {"cell_angstrom": [10.5, 10.5, 29.0], "elements": "O O O O O Si Si Si Si O Si Si O O O O O O O O Si Si O O Si Si O O O O Si O O Si Si O O Si O O Si Si Si Si O Si O O O O O O Si Si O O O Si O O O O O Si O O O O O Si O O Hf O Hf Hf Hf Hf O O O O O O O O O O O Hf O O O O O O O O O O O O O O Hf Hf Hf O O O O O Hf Hf Hf O O O O O Hf Hf Hf Hf Hf Hf O Hf O Hf Hf O O O O O Hf Hf O O Hf O O O Ga Rb O Rb Rb O Rb O Ga O O Rb Rb O", "tags": "01101001111001001110010101100011110000111111101110000111000000000011100122111121112121122122212112121221121221212121121212212222112211112122211211111111111111", "positions_angstrom": [[1.5, 6.109, 8.525], [4.399, 5.66, 15.785], [0.095, 10.033, 11.758], [9.453, 1.032, 5.198], [10.074, 7.506, 12.037], [4.208, 8.184, 6.204], [9.647, 2.476, 5.993], [9.122, 6.352, 11.359], [0.642, 8.534, 11.356], [3.627, 9.388, 10.296], [7.624, 3.691, 9.35], [3.072, 6.487, 8.392], [7.533, 4.379, 7.895], [9.636, 4.917, 11.99], [8.498, 3.562, 5.58], [2.8, 2.696, 7.518], [2.362, 1.666, 9.847], [1.305, 3.834, 10.834], [4.942, 7.718, 11.827], [9.347, 2.106, 7.556], [7.524, 4.675, 6.308], [10.217, 3.665, 11.08], [7.769, 8.031, 7.637], [3.993, 3.609, 10.841], [6.704, 9.218, 7.667], [0.195, 7.007, 8.87], [7.568, 6.671, 11.621], [3.265, 4.152, 5.433], [8.193, 6.123, 5.924], [9.105, 8.671, 5.397], [2.572, 2.743, 11.108], [6.225, 2.714, 12.037], [9.442, 0.503, 9.645], [6.79, 1.493, 11.127], [9.963, 10.041, 5.71], [0.976, 9.902, 5.19], [5.645, 8.907, 6.482], [2.952, 1.328, 8.382], [5.601, 0.414, 11.008], [2.579, 2.086, 12.526], [6.14, 6.756, 12.469], [3.569, 7.941, 11.015], [9.576, 0.705, 11.229], [5.467, 4.031, 11.366], [9.522, 6.34, 9.776], [2.338, 2.895, 5.961], [8.036, 0.67, 11.799], [3.516, 6.742, 9.933], [6.492, 4.5, 10.183], [3.351, 7.867, 7.557], [0.69, 3.065, 5.829], [9.98, 10.101, 7.332], [4.397, 5.188, 6.072], [4.907, 10.183, 9.748], [5.936, 9.133, 9.088], [5.446, 5.259, 12.415], [5.934, 4.643, 5.868], [2.359, 10.478, 5.806], [3.961, 5.355, 7.64], [3.424, 9.337, 5.384], [2.252, 0.192, 7.438], [2.692, 1.472, 5.211], [4.458, 0.77, 8.646], [8.807, 7.499, 6.53], [10.143, 7.243, 7.394], [4.354, 6.725, 5.457], [0.64, 8.322, 9.739], [9.176, 3.712, 9.825], [7.188, 2.119, 9.656], [9.003, 0.622, 8.114], [7.481, 0.161, 7.684], [2.154, 8.118, 11.886], [3.069, 3.697, 22.808], [4.219, 1.946, 23.233], [7.182, 7.197, 19.172], [4.792, 1.901, 17.78], [7.271, 3.396, 15.978], [-0.421, 9.167, 17.61], [9.469, 1.956, 23.237], [0.676, 8.992, 19.457], [0.705, 5.386, 19.656], [3.56, 3.609, 17.505], [1.777, 1.954, 23.184], [8.503, 5.677, 19.232], [4.539, 3.697, 21.419], [3.551, 0.246, 17.348], [5.668, 2.158, 15.764], [4.538, 7.199, 21.417], [9.465, 8.955, 23.232], [4.643, 9.028, 17.744], [7.024, 8.953, 23.183], [7.066, 7.203, 21.225], [4.54, 0.2, 21.414], [0.395, 6.978, 17.642], [1.774, 8.951, 23.18], [5.916, 8.9, 19.525], [3.128, 5.414, 19.28], [1.818, 0.206, 21.225], [10.078, 2.163, 11.722], [1.816, 7.204, 21.22], [-0.46, 8.908, 15.706], [4.216, 8.95, 23.23], [4.214, 5.448, 23.232], [0.712, 3.78, 17.567], [4.544, 5.416, 17.811], [0.404, 8.956, 21.707], [2.091, 0.259, 19.043], [7.067, 3.702, 21.228], [9.465, 5.452, 23.233], [5.0, 8.578, 15.782], [7.022, 5.456, 23.183], [5.89, 5.454, 19.579], [5.658, 1.95, 21.707], [7.375, 0.185, 19.085], [0.408, 1.956, 21.709], [3.451, 7.237, 17.667], [8.412, 8.691, 18.776], [7.069, 0.205, 21.226], [5.945, 1.934, 19.513], [7.026, 1.953, 23.184], [2.097, 3.632, 19.081], [3.067, 7.199, 22.806], [8.317, 7.202, 22.811], [7.389, 3.858, 19.198], [5.654, 5.449, 21.708], [8.32, 3.702, 22.812], [1.773, 5.454, 23.176], [3.072, 0.199, 22.808], [0.656, 1.976, 19.524], [-0.665, 2.079, 17.74], [5.655, 8.951, 21.707], [-0.712, 7.204, 21.421], [3.247, 1.907, 19.284], [6.116, 3.785, 17.656], [8.708, 3.975, 17.546], [8.939, 2.229, 15.76], [8.321, 0.205, 22.812], [1.985, 7.212, 19.1], [-0.71, 0.208, 21.421], [1.818, 3.699, 21.223], [0.402, 5.453, 21.704], [8.797, 0.273, 17.626], [0.794, 0.398, 17.443], [-0.712, 3.704, 21.419], [-0.418, 5.306, 18.188], [4.413, 0.242, 14.044], [3.158, 9.036, 19.25], [3.4, 3.534, 14.715], [7.524, -0.329, 15.261], [6.068, 0.138, 17.626], [2.301, 7.442, 15.264], [7.086, 5.145, 15.211], [5.8, 6.804, 15.524], [8.427, 2.077, 19.221], [6.189, 6.966, 17.438], [9.396, 6.426, 14.877], [0.506, 0.802, 14.559], [6.478, 7.392, 13.857]]}, "run_times": ["melt and quench of 2 cells with the learned potential PET-MAD, 64 runs (158 atoms): 2,617 to 5,335 s each on 4 vCPUs (AMD EPYC, Intel Xeon).", "r²SCAN relaxation, 125 runs (158 atoms): 124 to 1,173 s each on 16 vCPUs (AMD EPYC, Intel Xeon).", "HSE06 single point, 4 runs (158 atoms): 615 to 832 s each on 16 vCPUs (Intel Xeon)."]}